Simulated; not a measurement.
{"material": "I4/mmm In(101) on F-43m ZnSe(110)", "family": "metals on semiconductors and insulators", "design": {"substrate": "ZnSe", "film": "In", "fit": 1}, "method": "One abrupt interface between two stoichiometric slabs in vacuum, at 0 K, with the film strained to the substrate. Indices are on the axes of each space group's standard setting. Each crystal was relaxed beforehand in r²SCAN+rVV10 in VASP. The learned potential PET-MAD ranked its faces and endings, and with D3 chose the arrangement, and but for magnetic metals and some other magnets set the film's thinning and inner displacements and each slab's far face, which DFT holds as they are. r²SCAN+rVV10 in our DFT code (PAW, 480 eV, dipole correction) relaxed up to 6 Å on each side of the interface, and the same atoms of each slab alone, for up to three pairs of endings. The values are those of the pair with the highest work of separation less the cost of its two cuts, which is the potential's less what the bare slabs gain in DFT. Band edges are those of the unstrained bulk crystals in HSE06, plus any spin–orbit shift from r²SCAN in VASP, lined up by the atoms' potentials in each slab's middle, and followed to the interface along any field there.", "check_against_measurements": {"summary": "The barriers were compared with published measurements on 249 pairs, whatever face was measured and with a pair's two barriers related by its measured gap, and were 0.45 eV off for electrons and 0.53 for holes (root mean square), with the largest misses on wide gaps. Their differences between two substrates under one metal beat predicting none, though for electrons only narrowly without the gaps of over 5 eV, but those between two metals on one substrate didn't: they were 0.44 eV off against 0.38, though 70% of those measured at 0.2 eV or more had the right sign. The works were compared with those of 62 pairs, mostly from liquid drops on ceramics or glass and then raised by 28% (the median by which the solid metals' calculated surface energies exceed their liquids' measured surface tensions), and were 0.76 J/m² too high on average, most of all on nitrides, SiC and diamond, and their differences were worse than predicting none (1.04 against 0.54 J/m²). The dipole is unchecked. Where two metals' barriers were calculated to differ by 0.65 eV or more, the measured difference was typically a third of that, so a ranking of metals is the calculation's, and may not hold in real contacts. The 25 electron barriers that were calculated at 0.6 eV or less, with 1.5 eV or more for holes, were 0.5 eV too low on average. About a fifth of the library was added after this comparison: most of its magnets, ordered alloys and semimetals, every crystal of over 24 atoms, and those with Pr, Nd or a noble gas. Eleven electron barriers with those metals, seven of them Cr's, were then 0.77 eV off, or 0.43 without Cr on BN, which was 2.2 eV too low. Three more were stopped unfinished.", "properties": {"electron barrier": {"bar": "missed, with an error in a change of substrate of 0.63 eV, against a bar of 0.40 and 1.31 for predicting no change", "least_change_taken_as_resolved": "0.65 eV"}, "hole barrier": {"bar": "missed, with an error in a change of substrate of 0.80 eV, against a bar of 0.40 and 1.71 for predicting no change", "least_change_taken_as_resolved": "0.8 eV"}}, "failed": {"a barrier's change between two metals on one substrate": "an error of 0.44 eV, against a bar of 0.40 and 0.38 for predicting no change", "work of separation": "an error in a change of 1.04 J/m², against a bar of 0.45 and 0.54 for predicting no change"}}, "warnings": ["Nothing tests how far the two crystals would react in time, or whether this interface could be grown. Other faces, endings or oxygen contents can give very different values."], "caution": "Some of these results are doubtful; see the notes after them.", "substrate": {"formula": "ZnSe", "space_group": "F-43m", "face": "(110)", "cells_in_the_ending": 1, "outer_planes_before_relaxing": "ZnSe, ZnSe at 2.0 Å", "on_the_relaxed_bare_face": "each element's outermost atom lies at a depth of 0.0 Å for Se and 0.6 Å for Zn", "hse06_gap_eV": 2.34, "r2scan_rvv10_gap_without_spin_orbit_coupling_eV": 1.87, "spin_orbit_coupling_included": true, "bare_ionisation_energy_eV": 6.18, "bare_electron_affinity_eV": 3.84}, "film": {"formula": "In", "space_group": "I4/mmm", "face": "(101)", "cells_in_the_ending": 1, "outer_planes_before_relaxing": "In, In at 2.7 Å", "note": "The lattice lengths are the unstrained crystal's, and the bare levels the strained film's.", "bare_work_function_eV": 4.01}, "fit": "12 cells of In(101) on 5 of ZnSe(110), with [010] along [1-11], in 112.7 Å² and 160 atoms; the film is strained by −0.1% and −1.5% in the plane and +1.5% along its normal", "values": {"electron_barrier_eV": 0.99, "hole_barrier_eV": 1.35, "work_of_separation_J_per_m2": 0.44, "shortest_distance_across_A": 2.66, "interface_dipole_eV": -0.81}, "standard_errors": {}, "definitions": {"electron_barrier_eV": "The substrate's conduction edge less the Fermi level.", "hole_barrier_eV": "The Fermi level less the substrate's valence edge.", "work_of_separation_J_per_m2": "The energy to part the interface into two relaxed slabs, with the film still strained.", "shortest_distance_across_A": "The shortest distance between an atom of the substrate and one of the film.", "interface_dipole_eV": "How far joining raises the film's levels against the substrate's, from where a common vacuum level puts them."}, "search": ["the learned potential PET-MAD, with D3's dispersion, relaxed 32 placings, and has a work of separation of 0.44 J/m² for this one", "ZnSe ends, before relaxing and in one cell of its face, in ZnSe, ZnSe at 2.0 Å"], "other_endings": [], "bonding": "shortest distance across 2.66 Å (In–Zn, the film's atom first); contacts within 1.17 times their covalent radii and 0.7 Å of both atoms' shortest: In–Zn 4.4 per nm² at 2.66–2.90 Å, In–Se 4.4 per nm² at 2.75–2.95 Å", "structure": {"cell_A": [[-7.983, 5.645, 0.0], [-3.991, -11.289, 0.0], [0.0, 0.0, 44.8]], "symbols": "Zn Se Zn Se Zn Se Zn Se Zn Se Zn Se Zn Se Zn Se Zn Se Zn Se Zn Se Zn Se Zn Se Zn Se Zn Se Zn Se Zn Se Zn Se Zn Se Zn Se Zn Se Zn Se Zn Se Zn Se Zn Se Zn Se Zn Se Zn Se Zn Se Zn Se Zn Se Zn Se Zn Se Zn Se Zn Se Zn Se Zn Se Zn Se Zn Se Zn Se Zn Se Zn Se Zn Se Zn Se Zn Se Zn Se Zn Se Zn Se Zn Se Zn Se In In In In In In In In In In In In In In In In In In In In In In In In In In In In In In In In In In In In In In In In In In In In In In In In In In In In In In In In In In In In", "substrate_atoms": 100, "positions_from_the_learned_potential_A": [[-5.99, -2.41, 7.17], [-3.99, -1.29, 6.53], [-7.98, -5.66, 8.6], [-5.99, -4.24, 8.7], [-5.99, -2.81, 10.7], [-7.98, -1.39, 10.66], [-7.98, -5.64, 12.67], [-5.99, -4.23, 12.67], [-5.99, -2.82, 14.67], [-7.98, -1.41, 14.67], [-7.98, -5.64, 16.66], [-5.99, -4.23, 16.66], [-5.99, -2.82, 18.66], [-7.98, -1.41, 18.66], [-8.0, -5.66, 20.66], [-6.0, -4.26, 20.62], [-5.99, -2.86, 22.58], [-7.97, -1.42, 22.67], [-8.04, -5.5, 24.7], [-5.94, -4.23, 24.6], [-5.99, 3.24, 7.17], [-7.99, -6.93, 6.53], [-7.98, -0.01, 8.6], [-5.99, 1.41, 8.7], [-5.99, 2.83, 10.7], [-7.98, 4.25, 10.66], [-7.98, -0.0, 12.67], [-5.99, 1.41, 12.67], [-5.99, 2.82, 14.67], [-7.98, 4.23, 14.67], [-7.98, -0.0, 16.66], [-5.99, 1.41, 16.66], [-5.99, 2.82, 18.66], [-7.98, 4.23, 18.66], [-7.97, -0.01, 20.66], [-5.98, 1.42, 20.67], [-5.96, 2.86, 22.63], [-7.98, 4.22, 22.64], [-7.96, 0.03, 24.65], [-5.97, 1.45, 24.63], [-2.0, -2.41, 7.17], [-7.99, 4.36, 6.53], [-3.99, -5.66, 8.6], [-2.0, -4.24, 8.7], [-1.99, -2.81, 10.7], [-3.99, -1.39, 10.66], [-3.99, -5.64, 12.67], [-2.0, -4.23, 12.67], [-2.0, -2.82, 14.67], [-3.99, -1.41, 14.67], [-3.99, -5.64, 16.66], [-2.0, -4.23, 16.66], [-2.0, -2.82, 18.66], [-3.99, -1.41, 18.66], [-3.99, -5.65, 20.65], [-1.99, -4.25, 20.65], [-1.99, -2.85, 22.62], [-3.99, -1.46, 22.6], [-3.99, -5.76, 24.75], [-2.02, -4.24, 24.62], [-5.99, -8.05, 7.17], [-3.99, -6.93, 6.53], [-3.99, -0.01, 8.6], [-2.0, 1.41, 8.7], [-5.99, -8.46, 10.7], [-7.98, -7.04, 10.66], [-3.99, -0.0, 12.67], [-2.0, 1.41, 12.67], [-5.99, -8.47, 14.67], [-7.98, -7.06, 14.67], [-3.99, -0.0, 16.66], [-2.0, 1.41, 16.66], [-5.99, -8.47, 18.66], [-7.98, -7.06, 18.66], [-4.0, 0.01, 20.63], [-2.0, 1.41, 20.64], [-6.01, -8.47, 22.61], [-7.98, -7.0, 22.73], [-4.11, -0.12, 24.62], [-2.05, 1.31, 24.56], [-9.98, -2.41, 7.17], [-7.99, -1.29, 6.53], [-7.98, 5.63, 8.6], [-9.98, -4.24, 8.7], [-9.98, -2.81, 10.7], [-3.99, -7.04, 10.66], [0.0, 0.0, 12.67], [-9.98, -4.23, 12.67], [-9.98, -2.82, 14.67], [-3.99, -7.06, 14.67], [0.0, 0.0, 16.66], [-9.98, -4.23, 16.66], [-9.98, -2.82, 18.66], [-3.99, -7.06, 18.66], [-11.97, -5.64, 20.64], [-9.98, -4.24, 20.65], [-9.99, -2.81, 22.62], [-4.02, -7.06, 22.66], [-11.93, -5.63, 24.6], [-10.04, -4.08, 24.68], [-8.26, -0.83, 38.27], [-10.16, -0.71, 35.54], [-9.07, 0.85, 32.86], [-8.29, -1.09, 30.17], [-7.4, -3.86, 28.07], [-7.93, 2.46, 38.27], [-1.85, -3.06, 35.54], [-0.76, -1.51, 32.86], [-7.94, 1.57, 28.49], [-8.13, -1.14, 27.09], [-11.59, -5.54, 38.27], [-1.52, 0.23, 35.54], [-4.41, -9.5, 32.86], [-7.69, 4.32, 30.0], [-7.49, 4.22, 26.84], [-3.27, -7.89, 38.27], [-5.17, -7.76, 35.54], [-4.08, -6.21, 32.86], [-3.41, -7.36, 29.97], [-4.01, -10.0, 28.28], [-2.94, -4.6, 38.27], [-4.84, -4.47, 35.54], [-3.75, -2.92, 32.86], [-2.5, -4.3, 30.15], [-2.88, -7.66, 26.62], [-2.61, -1.3, 38.27], [-4.51, -1.18, 35.54], [-3.42, 0.38, 32.86], [-2.82, -1.19, 30.26], [-2.35, -2.88, 27.01], [-6.26, -9.3, 38.27], [-4.18, 2.12, 35.54], [-7.08, -7.62, 32.86], [-6.16, -9.29, 30.28], [-2.88, 0.05, 27.5], [-5.93, -6.01, 38.27], [-7.84, -5.88, 35.54], [-6.74, -4.33, 32.86], [-6.13, -5.87, 30.22], [-5.85, -8.09, 26.59], [-5.6, -2.71, 38.27], [-7.5, -2.59, 35.54], [-6.41, -1.03, 32.86], [-5.52, -2.66, 30.21], [-4.43, -5.01, 27.77], [-5.27, 0.58, 38.27], [-7.17, 0.7, 35.54], [-6.08, 2.26, 32.86], [-5.43, 0.69, 30.21], [-5.34, -2.07, 26.36], [-8.93, -7.42, 38.27], [-6.84, 4.0, 35.54], [-9.74, -5.74, 32.86], [-8.71, -7.5, 30.11], [-5.22, 1.92, 27.3], [-8.59, -4.13, 38.27], [-10.5, -4.0, 35.54], [-9.4, -2.45, 32.86], [-9.51, -4.3, 30.18], [-8.29, -6.56, 27.19]], "relaxed_positions_A": [[-5.99, -2.41, 7.17], [-3.99, -1.29, 6.53], [-7.98, -5.66, 8.6], [-5.99, -4.24, 8.7], [-5.99, -2.81, 10.7], [-7.98, -1.39, 10.66], [-7.98, -5.64, 12.67], [-5.99, -4.23, 12.67], [-5.99, -2.82, 14.67], [-7.98, -1.41, 14.67], [-7.98, -5.64, 16.66], [-5.99, -4.23, 16.66], [-5.99, -2.82, 18.66], [-7.98, -1.41, 18.66], [-8.0, -5.67, 20.67], [-6.0, -4.26, 20.61], [-6.0, -2.88, 22.6], [-7.97, -1.43, 22.66], [-8.06, -5.48, 24.74], [-5.93, -4.24, 24.63], [-5.99, 3.24, 7.17], [-7.99, -6.93, 6.53], [-7.98, -0.01, 8.6], [-5.99, 1.41, 8.7], [-5.99, 2.83, 10.7], [-7.98, 4.25, 10.66], [-7.98, 0.0, 12.67], [-5.99, 1.41, 12.67], [-5.99, 2.82, 14.67], [-7.98, 4.23, 14.67], [-7.98, 0.0, 16.66], [-5.99, 1.41, 16.66], [-5.99, 2.82, 18.66], [-7.98, 4.23, 18.66], [-7.97, -0.01, 20.67], [-5.99, 1.43, 20.66], [-5.95, 2.86, 22.64], [-7.98, 4.22, 22.63], [-7.96, 0.01, 24.64], [-5.98, 1.47, 24.65], [-2.0, -2.41, 7.17], [-7.99, 4.36, 6.53], [-3.99, -5.66, 8.6], [-2.0, -4.24, 8.7], [-1.99, -2.81, 10.7], [-3.99, -1.39, 10.66], [-3.99, -5.64, 12.67], [-2.0, -4.23, 12.67], [-2.0, -2.82, 14.67], [-3.99, -1.41, 14.67], [-3.99, -5.64, 16.66], [-2.0, -4.23, 16.66], [-2.0, -2.82, 18.66], [-3.99, -1.41, 18.66], [-4.0, -5.65, 20.66], [-1.99, -4.26, 20.63], [-2.0, -2.84, 22.61], [-4.01, -1.46, 22.59], [-4.0, -5.8, 24.75], [-2.03, -4.27, 24.57], [-5.99, -8.05, 7.17], [-3.99, -6.93, 6.53], [-3.99, -0.01, 8.6], [-2.0, 1.41, 8.7], [-5.99, -8.46, 10.7], [-7.98, -7.04, 10.66], [-3.99, 0.0, 12.67], [-2.0, 1.41, 12.67], [-5.99, -8.47, 14.67], [-7.98, -7.06, 14.67], [-3.99, 0.0, 16.66], [-2.0, 1.41, 16.66], [-5.99, -8.47, 18.66], [-7.98, -7.06, 18.66], [-4.0, 0.01, 20.64], [-2.01, 1.41, 20.64], [-6.03, -8.48, 22.64], [-7.98, -6.99, 22.74], [-4.12, -0.11, 24.6], [-2.06, 1.3, 24.59], [-9.98, -2.41, 7.17], [-7.99, -1.29, 6.53], [-7.98, 5.63, 8.6], [-9.98, -4.24, 8.7], [-9.98, -2.81, 10.7], [-3.99, -7.04, 10.66], [0.0, 0.0, 12.67], [-9.98, -4.23, 12.67], [-9.98, -2.82, 14.67], [-3.99, -7.06, 14.67], [0.0, 0.0, 16.66], [-9.98, -4.23, 16.66], [-9.98, -2.82, 18.66], [-3.99, -7.06, 18.66], [-11.98, -5.64, 20.65], [-9.98, -4.24, 20.64], [-10.0, -2.81, 22.61], [-4.03, -7.08, 22.64], [-11.92, -5.62, 24.58], [-10.05, -4.06, 24.69], [-8.12, -0.55, 38.37], [-10.03, -0.42, 35.64], [-8.94, 1.13, 32.96], [-8.37, -1.28, 30.12], [-7.42, -3.83, 28.03], [-7.79, 2.75, 38.37], [-1.71, -2.77, 35.64], [-0.62, -1.22, 32.96], [-7.87, 1.57, 28.55], [-8.13, -1.07, 27.07], [-11.45, -5.25, 38.37], [-1.38, 0.52, 35.64], [-4.28, -9.22, 32.96], [-7.71, 4.32, 30.05], [-7.54, 4.18, 26.82], [-3.13, -7.6, 38.37], [-5.04, -7.48, 35.64], [-3.95, -5.92, 32.96], [-3.48, -7.28, 30.08], [-3.95, -9.94, 28.28], [-2.8, -4.31, 38.37], [-4.71, -4.18, 35.64], [-3.61, -2.63, 32.96], [-2.41, -4.31, 30.28], [-2.89, -7.62, 26.61], [-2.47, -1.02, 38.37], [-4.37, -0.89, 35.64], [-3.28, 0.66, 32.96], [-2.8, -1.15, 30.37], [-2.3, -2.96, 26.98], [-6.13, -9.01, 38.37], [-4.04, 2.4, 35.64], [-6.94, -7.33, 32.96], [-6.08, -9.21, 30.37], [-2.7, 0.01, 27.58], [-5.8, -5.72, 38.37], [-7.7, -5.6, 35.64], [-6.61, -4.04, 32.96], [-6.2, -5.78, 30.35], [-5.88, -8.04, 26.63], [-5.46, -2.43, 38.37], [-7.37, -2.3, 35.64], [-6.27, -0.75, 32.96], [-5.52, -2.6, 30.32], [-4.41, -4.89, 27.93], [-5.13, 0.86, 38.37], [-7.03, 0.99, 35.64], [-5.94, 2.54, 32.96], [-5.45, 0.71, 30.36], [-5.31, -2.08, 26.36], [-8.79, -7.13, 38.37], [-6.7, 4.28, 35.64], [-9.6, -5.45, 32.96], [-8.7, -7.53, 30.12], [-5.13, 1.82, 27.33], [-8.46, -3.84, 38.37], [-10.36, -3.71, 35.64], [-9.27, -2.16, 32.96], [-9.51, -4.42, 30.13], [-8.4, -6.57, 27.2]], "largest_force_eV_per_A": 0.061}, "notes_on_the_results": {"known_limit": "Against measurements of liquid metals on crystals with a gap, this method's works of separation did worse than predicting no change. They are those of ideal, clean faces, and can be many times the measured ones, above all on diamond, SiC and nitrides. Our DFT code often warns that a k-mesh, which is shifted off Γ, lacks the crystal's symmetry. For 107 bulk crystals with that warning, the HSE06 gaps were within 0.1 eV of VASP's. Its effect on the slabs is untested. ", "warnings": ["The joined cell has rearranged, moving an atom of In in In by 2.3 Å, and another search could end elsewhere.", "The calculated cell of In differs in shape from its measured one by over 5%, so the fit and the strains may not be the real crystal's."]}, "run_times": ["structure search with the learned potential PET-MAD and D3 (160 atoms): 236 s on 16 vCPUs (AMD EPYC).", "r²SCAN+rVV10 potentials and edges of a bulk crystal in our DFT code (2 atoms): 5 s on 16 vCPUs (Intel Xeon).", "HSE06 band edges of a bulk crystal in our DFT code (2 atoms): 6 s on 16 vCPUs (AMD EPYC).", "r²SCAN+rVV10 relaxation of a slab in our DFT code, 3 runs (60 to 160 atoms): 44 to 375 s each on 16 vCPUs (AMD EPYC).", "r²SCAN+rVV10 single point of a slab in our DFT code (160 atoms): 262 s on 60 vCPUs (AMD EPYC).", "r²SCAN+rVV10 single point of a slab in our DFT code, 2 runs (60 to 100 atoms): 38 to 234 s each on 16 vCPUs (AMD EPYC, Intel Xeon)."]}